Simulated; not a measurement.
{"material": "amorphous C₆₆H₃₄ at 2.279 g/cm³", "family": "covalent amorphous films", "design": {"base": "C", "second": "H", "second_percent": 34, "third": null, "third_percent": 0, "fourth": null, "fourth_percent": 0, "packing": 85}, "nominal_atomic_percent": {"C": 66.0, "H": 34.0}, "method": "Learned potentials (NEPs) cooled 6 melts of about 130 atoms (starting temperature 4000 K) at 8.8 to 35 K/ps, at the design's density. Of several coolings of each, the amorphous one of lowest energy was annealed by the learned potential PET-MAD. The amorphous ones were 6 from NEP89. r²SCAN+rVV10 then relaxed each glass's atoms at 0 K. Springs hindered gas molecules from forming while it was hot, and where there is Si they also hinder any O from bonding to C or H. The density is an input. So fast a quench leaves far more dangling bonds than a real film has, and the composition may really crystallise or unmix. VASP then calculated the cells in r²SCAN+rVV10 at one k-point, without spin. A cell counts as relaxed if no force is over 0.15 eV/Å. A learned potential proposes how the ions follow a strain or a field, and directions in which it slides are pinned. That can leave one cell's modulus a fifth too high. The moduli are Voigt's averages, an upper bound. Neighbours are counted within 0.4 Å of the sum of their covalent radii but not across four-membered rings, and their means are over the atoms other than hydrogen. The mean bond length averages each kind of bond's median, and leaves out bonds to hydrogen. The formation energy is from the elements' crystals and molecules, whose runs had their own cutoff and k-meshes, with no correction. The electrons' responses are plain r²SCAN's. The spectrum is of independent electrons on a finer mesh, with the empty bands raised by HSE06's shift. The index is at 633 nm, from ε∞ in a finite field, with that spectrum's dispersion. A defect's absorption can pull a cell's index below √ε∞.", "check_against_measurements": {"summary": "Against measurements on deposited films, at their measured densities, this method's mean error, and its root-mean-square error in a change, were: Young's modulus 15% high and 31% (9 cases, and 4 with no value); index 31% high and 76% (10 cases, and 7 with no value); dielectric constant κ 4% low and 23% (13 cases, and 1 with no value). Over amorphous materials of all sorts, they were 1% high and 2% for 50 bond lengths, and 1% high and 13% for 53 coordination numbers. The index did no better than predicting no change. No formation energy or thermal conductivity was compared.", "properties": {"Young's modulus": {"bar": "missed, with an error in a change of 31%, against a bar of 22% and 143% for predicting no change", "least_change_taken_as_resolved": "37%"}, "dielectric constant κ": {"bar": "missed, with an error in a change of 23%, against a bar of 15% and 40% for predicting no change", "least_change_taken_as_resolved": "27%"}, "mean bond length": {"bar": "missed, with an error in a change of 2.7% among films, against a bar of 2% and 22% for predicting no change", "least_change_taken_as_resolved": "4%"}, "mean coordination number": {"bar": "missed, with an error in a change of 13% (15% among films), against a bar of 10% and 69% for predicting no change", "least_change_taken_as_resolved": "17%"}}, "failed": {"refractive index": "an error in a change of 76%, against a bar of 3.5% and 18% for predicting no change"}}, "density_g_per_cm3": {"mean": 2.279, "standard_error": 0.0, "cells": 6}, "youngs_modulus_gpa": {"mean": 280.955, "standard_error": 7.09, "cells": 6}, "mean_coordination": {"mean": 3.442, "standard_error": 0.009, "cells": 6}, "mean_bond_length_angstrom": {"mean": 1.482, "standard_error": 0.004, "cells": 6}, "formation_energy_ev_per_atom": {"mean": 0.248, "standard_error": 0.007, "cells": 6}, "pressure_gpa": {"mean": 14.236, "standard_error": 1.068, "cells": 6}, "reuss_lower_bound_on_youngs_modulus_gpa": 241.214, "neighbours": {"C": {"C": {"number": 2.928, "median_distance_angstrom": 1.482}, "H": {"number": 0.515, "median_distance_angstrom": 1.085}}, "H": {"C": {"number": 1.0, "median_distance_angstrom": 1.085}}}, "notes_on_the_results": {"remarks": ["Cell 1 gave no response to a field. The electrons didn't reach self-consistency.", "Cell 2 gave no response to a field. Its gap in r²SCAN is under 0.25 eV, which is too narrow for a finite field.", "Cell 3 gave no response to a field. Its gap in r²SCAN is under 0.25 eV, which is too narrow for a finite field.", "Cell 4 gave no response to a field. The electrons didn't reach self-consistency.", "HSE06's highest filled and lowest empty levels at Γ, which may be a defect's, lie 0.57, 0.38, 0.24, 0.69 eV apart in the cells. It puts the six levels on each side of the gap 0.60 eV further apart, on average, than r²SCAN does."]}, "run_times": ["melt and quenches on learned NEPs in LAMMPS, and an anneal on PET-MAD-S 1.6, 6 runs (129 to 130 atoms): 5,615 to 5,937 s each on 4 vCPUs (Intel Xeon).", "r²SCAN+rVV10 relaxation in VASP, 6 runs (129 to 130 atoms): 371 to 886 s each on 16 vCPUs (AMD EPYC, Intel Xeon).", "a step, with no result, 4 runs: 55 to 5,319 s each on 16 vCPUs (AMD EPYC, Intel Xeon).", "r²SCAN+rVV10 elastic constants in VASP, 6 runs (129 to 130 atoms): 649 to 968 s each on 16 vCPUs (AMD EPYC).", "HSE06 levels in VASP, 4 runs (129 to 130 atoms): 73 to 115 s each on 16 vCPUs (AMD EPYC, Intel Xeon).", "r²SCAN optical spectrum in VASP, 4 runs (129 to 130 atoms): 179 to 410 s each on 16 vCPUs (AMD EPYC, Intel Xeon)."]}